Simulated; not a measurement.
{"formula": "C13H20N2O5", "space_group": "C2/c", "property": "electric field gradients and quadrupole couplings", "method": {"name": "r²SCAN+rVV10", "program": "dft", "known_error": "In our tests on 74 crystals, 83 quadrupole couplings of various elements lay typically 10% from the measured ones, and within 25% four times in five, though small ones can be far off."}, "notes": ["The gradients are for atoms at rest. Vzz is the tensor's principal value of largest size. A coupling is the size of eQVzz/h, for the isotope's tabulated quadrupole moment Q (Stone, IAEA, INDC(NDS)-0833, 2021). A site's number counts its element's sites in the structure's order.", "Our tests had no ²H, and no ¹⁴N in a molecule. Where water or a CH₃, NH₃ or NH₄ group turns, a measured coupling is an average, and can be far smaller.", "The remaining notes are on the crystal's structure and ground state.", "In a crystal of molecules, the gap in r²SCAN+rVV10 was typically 35 to 45% narrower than by G₀W₀ in our tests."], "caution": "Some of these results are doubtful; see the notes after them.", "values": {"sites": {"C1": {"Vzz_1e21_V_per_m2": 2.5, "asymmetry": 0.13}, "C2": {"Vzz_1e21_V_per_m2": 0.87, "asymmetry": 0.61}, "C3": {"Vzz_1e21_V_per_m2": 2.91, "asymmetry": 0.42}, "C4": {"Vzz_1e21_V_per_m2": 4.86, "asymmetry": 0.21}, "C5": {"Vzz_1e21_V_per_m2": 2.48, "asymmetry": 0.9}, "C6": {"Vzz_1e21_V_per_m2": -3.5, "asymmetry": 0.9}, "C7": {"Vzz_1e21_V_per_m2": 3.48, "asymmetry": 0.27}, "H1": {"Vzz_1e21_V_per_m2": 2.82, "asymmetry": 0.02, "isotope": "2H", "quadrupole_coupling_size_MHz": 0.195, "highest_NQR_line_MHz": 0.148}, "H2": {"Vzz_1e21_V_per_m2": 3.24, "asymmetry": 0.23, "isotope": "2H", "quadrupole_coupling_size_MHz": 0.224, "highest_NQR_line_MHz": 0.181}, "H3": {"Vzz_1e21_V_per_m2": 2.76, "asymmetry": 0.04, "isotope": "2H", "quadrupole_coupling_size_MHz": 0.191, "highest_NQR_line_MHz": 0.145}, "H4": {"Vzz_1e21_V_per_m2": 2.79, "asymmetry": 0.03, "isotope": "2H", "quadrupole_coupling_size_MHz": 0.193, "highest_NQR_line_MHz": 0.146}, "H5": {"Vzz_1e21_V_per_m2": 2.72, "asymmetry": 0.09, "isotope": "2H", "quadrupole_coupling_size_MHz": 0.188, "highest_NQR_line_MHz": 0.145}, "H6": {"Vzz_1e21_V_per_m2": 2.68, "asymmetry": 0.05, "isotope": "2H", "quadrupole_coupling_size_MHz": 0.185, "highest_NQR_line_MHz": 0.141}, "H7": {"Vzz_1e21_V_per_m2": 2.6, "asymmetry": 0.07, "isotope": "2H", "quadrupole_coupling_size_MHz": 0.18, "highest_NQR_line_MHz": 0.138}, "H8": {"Vzz_1e21_V_per_m2": 2.9, "asymmetry": 0.04, "isotope": "2H", "quadrupole_coupling_size_MHz": 0.2, "highest_NQR_line_MHz": 0.152}, "H9": {"Vzz_1e21_V_per_m2": 2.67, "asymmetry": 0.06, "isotope": "2H", "quadrupole_coupling_size_MHz": 0.185, "highest_NQR_line_MHz": 0.142}, "H10": {"Vzz_1e21_V_per_m2": 2.91, "asymmetry": 0.02, "isotope": "2H", "quadrupole_coupling_size_MHz": 0.201, "highest_NQR_line_MHz": 0.152}, "O1": {"Vzz_1e21_V_per_m2": -12.0, "asymmetry": 0.97, "isotope": "17O", "quadrupole_coupling_size_MHz": 7.4, "highest_NQR_line_MHz": 1.97}, "O2": {"Vzz_1e21_V_per_m2": 15.4, "asymmetry": 0.27, "isotope": "17O", "quadrupole_coupling_size_MHz": 9.53, "highest_NQR_line_MHz": 2.82}, "O3": {"Vzz_1e21_V_per_m2": -14.3, "asymmetry": 0.08, "isotope": "17O", "quadrupole_coupling_size_MHz": 8.85, "highest_NQR_line_MHz": 2.65}, "N": {"Vzz_1e21_V_per_m2": -9.32, "asymmetry": 0.28, "Vzz_axis": "at 90° to the line to its nearest atom, an H", "isotope": "14N", "quadrupole_coupling_size_MHz": 4.61, "highest_NQR_line_MHz": 3.78}}}, "structure": {"cell": {"a": 20.384, "b": 4.536, "c": 16.378, "beta": 117.99}, "sites": [["C", "4e", 0, 0.1289, 0.25], ["C", "8f", 0.0612, 0.2444, 0.0971], ["C", "8f", 0.1322, 0.1103, 0.3636], ["C", "8f", 0.1341, 0.2614, 0.4475], ["C", "8f", 0.1402, 0.2831, 0.1176], ["C", "8f", 0.1696, 0.0934, 0.0679], ["C", "8f", 0.186, 0.4812, 0.1774], ["H", "8f", 0.0233, 0.2703, 0.0235], ["H", "8f", 0.0574, 0.2518, 0.8003], ["H", "8f", 0.0467, 0.4026, 0.1361], ["H", "8f", 0.0514, 0.0223, 0.1151], ["H", "8f", 0.0922, 0.4342, 0.4267], ["H", "8f", 0.1461, 0.2766, 0.3257], ["H", "8f", 0.175, 0.0598, 0.8861], ["H", "8f", 0.1676, 0.3749, 0.7156], ["H", "8f", 0.1892, 0.3527, 0.4906], ["H", "8f", 0.2426, 0.5051, 0.1894], ["O", "4e", 0, 0.4044, 0.25], ["O", "8f", 0.1144, 0.0599, 0.5005], ["O", "8f", 0.2343, 0.0761, 0.0849], ["N", "8f", 0.0618, 0.0286, 0.8036]], "relaxed_in": "r²SCAN+rVV10", "starting_structure": "a measured one from the Crystallography Open Database"}, "ground_state": {"method": "r²SCAN+rVV10", "program": "dft", "energy_above_hull_meV_per_atom": 174, "magnetic_order": "none"}, "notes_on_the_results": {"notes": ["By Löwdin's projections, N's p orbital along the axis of Vzz holds 1.68 electrons, and the two across it 1.23 each on average. These counts move charge from anions to cations, so they compare only between sites with like neighbours, and to about 0.03 electron. In our tests such counts followed large changes of a gradient, but not always those of about 10%.", "Where the asymmetry is near 1, Vzz's sign and axis say little.", "The remaining notes are on the crystal's structure and ground state.", "Its volume ends 6% smaller than in the measured structure from which it began. The calculation leaves out thermal and zero-point expansion."]}, "run_times": {"this_property": ["r²SCAN+rVV10 single point with electric field gradients (80 atoms, 60 k-points): 16 s on 16 vCPUs (AMD EPYC).", "r²SCAN+rVV10 single point (80 atoms, 60 k-points): 31 s on 16 vCPUs (AMD EPYC).", "Together these used 13 vCPU-minutes."]}}